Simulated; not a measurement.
{"formula": "CrMn", "space_group": "Pm-3m", "property": "magnetocrystalline anisotropy and orbital moments", "method": {"name": "r²SCAN with spin–orbit coupling, by second variation with a local stand-in for r²SCAN's exchange–correlation kernel in the spins' response", "program": "dft", "known_error": "We haven't tested its orbital moments against measurements."}, "notes": ["In the calculated order, spins are opposed in all of the Cr–Mn pairs at 2.64 Å and in none of the Cr–Cr pairs at 3.04 Å. The real crystal's pattern can be another.", "Orbital moments are means over a site's atoms, within atomic spheres, in second variation, and positive where parallel to the atom's spin.", "The finest k-mesh has 1,372 points, with 30 empty bands and a smearing of 0.1 eV.", "The remaining notes are on the crystal's structure and ground state.", "r²SCAN puts the magnetic metals Cr, Fe and Co too low in energy beside many of their compounds, so one that has been made can seem unstable, most of all where that element is among its competing phases.", "r²SCAN can give a metal moments that are too large, or that the real one lacks, and can choose the wrong order.", "r²SCAN's large moments on Cr or Mn made several metals' volumes over 5% too large in our tests."], "structure": {"cell": {"a": 3.044}, "sites": [["Cr", "1a", 0, 0, 0], ["Mn", "1b", 0.5, 0.5, 0.5]], "relaxed_in": "r²SCAN", "starting_structure": "a calculated one from the Open Quantum Materials Database"}, "values": {"anisotropy_constant_MJ_per_m3": null, "spin_magnetisation_T": 0.31, "orbital_moments_μB": {"spins along a": {"Cr": -0.018, "Mn": 0.002}}}, "ground_state": {"method": "r²SCAN", "program": "dft", "energy_above_hull_meV_per_atom": 23, "magnetic_order": "ferrimagnetic"}, "notes_on_the_results": {"notes": ["Spin–orbit coupling is added to the collinear state by second variation. In r²SCAN the spin moments within atomic spheres are Cr −2.88, Mn 3.73 μB.", "The crystal and its order are cubic, so to second order in the coupling no direction is favoured. The fourth-order constant that is left isn't calculated. In a metal it is usually some hundredths of a MJ/m³, but can be much more where an atom has a large orbital moment."]}, "run_times": {"this_property": ["r²SCAN single point with force-theorem magnetic anisotropy (2 atoms, 1,372 k-points, spin-polarised): 8 s on 4 vCPUs (AMD EPYC)."]}}